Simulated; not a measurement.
{"formula": "Sr2SnO4", "space_group": "I4/mmm", "property": "point defect", "of": {"defect": "Li on Sr's site"}, "method": {"name": "DD-RSH-CAM supercell at one k-point, with the atoms held where r²SCAN left them after a search in PBEsol, and corrected for its size", "program": "VASP 6.6.1, with our DFT code for the band gap and the permittivities, and pydefect 0.10.1 for the correction", "known_error": "Four deep acceptors' levels were 0.4 to 1.2 eV deeper than measured."}, "notes": ["Charges from +1 to −1 were calculated, in a supercell of 63 atoms whose images lie 10.7 Å apart. There, at one mean-value k-point, away from Γ, VASP relaxed eight defect structures with PBEsol, and then, with r²SCAN, the best at each charge that the defect held. A relaxation stops, often at its first step in the second functional, once it is predicted to gain under 4 meV more in the first or 8 meV in the second, and that gain is counted. One that runs out of steps may have up to 50 meV left. The size correction (after Kumagai and Oba) uses a static permittivity of 12 to 28 by axis.", "VASP then ran DD-RSH-CAM on four of the defect's structures and on the perfect cell, with the atoms held. Those are the states that were stable in r²SCAN or might become so, and the hybrid hasn't tested any other charge. The valence-band top is the perfect cell's highest level, moved by r²SCAN's step from its k-point to the true top, and the gap of 6.0 eV is DD-RSH-CAM's by our DFT code. These values leave out spin–orbit coupling, which hardly changes the ground state's gap. DD-RSH-CAM's share of exact exchange falls from 100% at short range to 28% at long range, which is the inverse of the crystal's electronic permittivity, and is half way between at 0.3 Å.", "The remaining notes are on the crystal's structure and ground state.", "The gap in r²SCAN is typically 20 to 30% too narrow, by our tests."], "caution": "Some of these results are doubtful; see the notes after them.", "values": {"host_band_gap_eV": 6.03, "stable_charges": [1, 0, -1], "transition_levels": [{"charges": "+1/0", "above_valence_band_eV": 1.86, "below_conduction_band_eV": 4.17}, {"charges": "0/-1", "above_valence_band_eV": 2.25, "below_conduction_band_eV": 3.78}]}, "structure": {"cell": {"a": 4.057, "c": 12.622}, "sites": [["Sr", "4e", 0, 0, 0.3537], ["Sn", "2a", 0, 0, 0], ["O", "4c", 0, 0.5, 0], ["O", "4e", 0, 0, 0.1633]], "relaxed_in": "r²SCAN", "starting_structure": "a calculated one from the Materials Project"}, "ground_state": {"method": "r²SCAN", "program": "our DFT code", "energy_above_hull_meV_per_atom": 6, "magnetic_order": "none"}, "notes_on_the_results": {"notes": ["As the Fermi level rises through the gap, the defect's charge goes from +1 to 0, then −1. (+1/0) lies 1.86 eV above the valence-band top and 4.17 eV below the conduction-band bottom. (0/−1) lies 2.25 eV above the valence-band top and 3.78 eV below the conduction-band bottom.", "Counting from the valence-band top, the study from r²SCAN's energies, in HSE06's gap of 4.5 eV, has (+1/0) unsettled at 0.41 eV; (0/−1) at 1.17 eV. That puts (0/−1) 3.34 eV below HSE06's conduction-band bottom. That study's energy at a charge of 0 isn't plain r²SCAN's, whose self-interaction tends to spread a carrier. The trapped hole's energy is taken from its orbital, as calculated in the same structure without that carrier.", "At a charge of −1, it has 4 O at 2.03 to 2.46 Å, where Sr had 9 O at 2.40 to 2.88 Å (of which 5 O are now 2.96 to 3.33 Å away), and lies 0.5 Å off the site. At a charge of 0, with one unpaired electron and 82% of the atoms' spin on one O, it has 4 O at 2.07 to 2.31 Å, where Sr had 9 O at 2.40 to 2.88 Å (of which 5 O are now 3.13 to 3.39 Å away), and lies 0.7 Å off the site. At a charge of +1, it has 4 O at 2.01 to 2.17 Å, where Sr had 9 O at 2.40 to 2.88 Å (of which 5 O are now 3.37 to 3.73 Å away), and lies 0.8 Å off the site, and one O atom has moved 1.2 Å off its site.", "At a charge of +1, DD-RSH-CAM leaves a force of 1.4 eV/Å, net of any in the perfect cell, on an atom, so that state might gain up to some tenths of an eV by relaxing. With self-interaction taken out, the study in r²SCAN traps a hole 1.17 eV from the valence-band top, at a charge of 0. Methods can differ by half an eV or more on such a carrier, even on one structure.", "Places off the site weren't searched at a charge of −1, and so small an ion may lie lower at one. This Li has no valence electron left to give once the defect's charge is −1, so at +1 the further holes are on the host's atoms, some of which may have formed a new bond. Only the nearest neighbours are listed, so longer bonds may be left out.", "In the study in r²SCAN, the last hole at a charge of +1 is bound hardly more deeply, if at all, than one that traps itself in the perfect crystal, which gains 0.68 eV with its self-interaction avoided. So it may belong or pass to the host, and that charge may not be stable. In our tests on nine oxides of Zn, Cd or main-group metals, DD-RSH-CAM's gap was always wider than the measured one, by 0.7 eV on average. So this gap may be too wide, and levels may lie nearer one edge or both than is given.", "The remaining notes are on the crystal's structure and ground state.", "The crystal lies 6 meV per atom above another structure of this formula, one from the Materials Project in space group P4_2/ncm."]}, "run_times": {"this_property": ["Our DFT code, r²SCAN DFPT permittivity and Born charges with their ground state (7 atoms, 100 k-points, further k-points of its own for the field's response): 9 s on 4 vCPUs (AMD EPYC).", "Our DFT code, RPA@r²SCAN dielectric matrix at one q-point with its ground state (7 atoms, 9 k-points, 932 empty bands, 150 eV screening cutoff): 7 s on 16 vCPUs (AMD EPYC).", "Our DFT code, DD-RSH-CAM single point (7 atoms, 75 k-points): 12 s on 16 vCPUs (AMD EPYC).", "Our DFT code, DD-RSH-CAM's screened stand-in single point with band energies (7 atoms, 75 k-points, bands at 2 k-points): 22 s on 16 vCPUs (AMD EPYC).", "Our DFT code, r²SCAN single point (7 atoms, 100 k-points): 3 s on 4 vCPUs (AMD EPYC).", "Our DFT code, HSE06 single point with band energies (7 atoms, 75 k-points, bands at 2 k-points): 16 s on 16 vCPUs (AMD EPYC).", "Our DFT code, r²SCAN single point with band energies (7 atoms, 243 k-points, bands at 4 k-points): 4 s on 4 vCPUs (AMD EPYC).", "Our DFT code, r²SCAN DFPT Γ-point phonons, permittivity and Born charges with their ground state (7 atoms, 100 k-points, further k-points of its own for the field's response): 16 s on 4 vCPUs (AMD EPYC).", "pydefect, finite-size charge corrections, 18 runs: 2 to 3 s each on 4 vCPUs (AMD EPYC), summing to 47 s.", "Its runs, timed or not, include those on the perfect crystal, and the semilocal search for the defect's structures."]}}